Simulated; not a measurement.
{"formula": "Na3SbS4", "space_group": "I-43m", "property": "band gap", "method": {"name": "HSE06, without phonons or spin–orbit coupling, but for the values that name the coupling", "program": "dft", "known_error": "In our tests on 150 semiconductors to which it gave 1 to 4 eV, HSE06 missed the measured gap by 0.3 eV on average, and was up to about 1 eV too narrow in ionic ones."}, "notes": ["The change that spin–orbit coupling makes to the gap is from HSE06 made self-consistent with it."], "values": {"band_gap_eV": 3.11, "gap_type": "indirect", "valence_top_at": "H", "conduction_bottom_at": "Γ", "least_direct_gap_eV": 3.14, "least_direct_gap_at": "H", "band_gap_with_spin_orbit_eV": 3.1, "least_direct_gap_with_spin_orbit_eV": 3.13}, "structure": {"cell": {"a": 7.177}, "sites": [["Na", "6b", 0, 0.5, 0.5], ["Sb", "2a", 0, 0, 0], ["S", "8c", 0.1887, 0.1887, 0.1887]], "relaxed_in": "r²SCAN", "starting_structure": "a calculated one from the Materials Project"}, "ground_state": {"method": "r²SCAN", "program": "dft", "energy_above_hull_meV_per_atom": 5, "band_gap_eV": 2.43, "band_gap_with_spin_orbit_eV": 2.42, "magnetic_order": "none"}, "notes_on_the_results": {"notes": ["The remaining notes are on the crystal's structure and ground state.", "The crystal lies 5 meV per atom above another structure of this formula, a measured one (COD 4518779) in space group P-42_1c."]}, "run_times": {"this_property": ["HSE06 single point with band energies, 2 runs (8 atoms, bands at 1 k-point): 11 s (3×3×3 k-mesh) and 20 s (4×4×4 k-mesh) on 16 vCPUs (AMD EPYC).", "HSE06+SOC single point with band energies (8 atoms, 3×3×3 k-mesh, bands at 1 k-point): 74 s on 16 vCPUs (AMD EPYC).", "Together these used 28 vCPU-minutes."]}}